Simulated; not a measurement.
{"formula": "Ba6Ni5O15", "space_group": "R32", "property": "surface energy and band edges", "of": {"face": "(0 1 -1 2)", "termination": "O (out of BaO), with O at 0.81 Å, Ni at 1.10 Å, O at 1.19 Å, 2 Ba (out of Ba2O) at 1.49 Å and 2 O at 2.06 Å beneath it as cut"}, "method": {"name": "r²SCAN+U (U = 2.4 eV on Ni) on a slab", "program": "dft", "known_error": "Magnets with a gap are untested, and on ten faces of other crystals ionisation energies were on average 0.8 eV too low in r²SCAN and 0.4 eV off in HSE06, and up to 1.7 and 1.1 too low. No slab in those tests had a U."}, "notes": ["The band edges are the crystal's own, and leave out the face's states in the gap.", "The moments are sizes, for each element's outermost atoms, however deep those lie. Each is within a sphere whose radius is about 0.4 of its atom's shortest bond, so a change in that bond at the face changes the value by that alone.", "The cut isn't flat, but goes round some atoms.", "The cut breaks 25.4 Ba–O (2.78 to 3.19 Å) and 8.5 Ni–O (1.86 to 1.96 Å) bonds per nm², for the two new faces together.", "With a U, the d or f electrons at a face may have several states, and no other was sought.", "The slab is bare and stoichiometric. A learned potential (PET-OMat) chose its cut and starting positions, from which r²SCAN+U relaxed it, with its middle held. A reconstruction may have been missed.", "The remaining notes are on the crystal's structure and ground state.", "In our tests on oxides of divalent Mn or Ni, the gap in r²SCAN with a U was mostly too narrow, by up to 1.8 eV.", "r²SCAN+U can choose the wrong magnetic order, or give one to a crystal that really has none."], "caution": "Some of these results are doubtful; see the notes after them.", "values": {"surface_energy_J_per_m2": 0.99, "ionisation_energy_eV": 5.0, "electron_affinity_eV": 3.57, "gap_at_face_eV": 0.59, "filled_surface_states_above_valence_top_eV": 0.24, "empty_surface_states_below_conduction_bottom_eV": 0.6, "tensile_surface_stress_averaged_over_directions_N_per_m": 0.8, "outer_atoms_move_out_from_slab_middle_A": {"O": -0.16}, "moment_within_spheres_of_topmost_atoms_μB": {"Ni": 1.1}, "their_moment_within_spheres_in_the_crystal_μB": {"Ni": 0.03}}, "structure": {"cell": {"a": 9.937, "c": 12.726}, "sites": [["Ba", "9d", 0.6487, 0, 0], ["Ba", "9e", 0.3356, 0, 0.5], ["Ni", "3a", 0, 0, 0], ["Ni", "6c", 0, 0, 0.2099], ["Ni", "6c", 0, 0, 0.4049], ["O", "9e", 0.8564, 0, 0.5], ["O", "18f", 0.0076, 0.1499, 0.6865], ["O", "18f", 0.014, 0.8596, 0.1239]], "relaxed_in": "r²SCAN+U (U = 2.4 eV on Ni)", "starting_structure": "a calculated one from the Materials Project", "slab": {"atoms": 78, "thickness_A": 15.3, "surface_cell": {"a": 7.13, "b": 9.94, "gamma": 90.0}}}, "ground_state": {"method": "r²SCAN+U", "program": "dft", "energy_above_hull_meV_per_atom": 0, "magnetic_order": "ferromagnetic", "kind_of_order_is_decided_in_this_method": false}, "notes_on_the_results": {"notes": ["Relaxing moves O atoms by up to 1.7 Å, so the values are of a face that has rearranged, and may no longer end as it was cut.", "The slab was started in the crystal's magnetic order, and no other was tried at the face. Some Ni atoms near a face lost over 1.5 μB. That may be real, but the run may also have settled in a higher state, which would make its values false.", "A calculation of the band edges in HSE06 failed.", "Another cut of this face gives 1.11 J/m².", "The remaining notes are on the crystal's structure and ground state.", "The magnetic order is undecided, since the lowest states are too close to rank with confidence. The spins lie 7.1 Å or more apart and hardly couple, so they would be paramagnetic at all but the lowest temperatures."]}, "run_times": {"this_property": ["The learned potential PET-OMat, first guess at the structure, which DFT may not use (26 atoms): 12 s on 4 vCPUs (AMD EPYC).", "The learned potential PET-OMat, screening and relaxations of candidate slabs, 4 runs: from 63 s (at most 96 atoms, 1 face) to 5.1 min (at most 200 atoms, 7 faces) on 16 vCPUs, summing to 10 min.", "r²SCAN+U single point, 5 runs (spin-polarised, cell with vacuum): from 16 min (130 atoms, 6 k-points) to 43 min (130 atoms, 12 k-points) on 32 vCPUs (AMD EPYC), summing to 2.3 h.", "r²SCAN+U single point, 2 runs (26 atoms, spin-polarised): 3.1 min (36 k-points) and 3.6 min (30 k-points) on 4 vCPUs (Intel Xeon).", "r²SCAN+U single point, 14 runs (spin-polarised): from 77 s (26 atoms, 80 k-points) to 34 min (78 atoms, 16 k-points, cell with vacuum) on 16 vCPUs (AMD EPYC), summing to 2.1 h.", "r²SCAN+U relaxation in a fixed cell, 5 runs (spin-polarised, cell with vacuum): from 13 min (52 atoms, 9 k-points, 9 steps) to 81 min (78 atoms, 12 k-points, 9 steps) on 16 vCPUs (AMD EPYC), summing to 3.7 h.", "r²SCAN+U relaxation in a fixed cell, 4 runs (spin-polarised, cell with vacuum): from 28 min (78 atoms, 16 k-points, 5 steps) to 82 min (52 atoms, 9 k-points, 10 steps) on 32 vCPUs (AMD EPYC), summing to 4.1 h.", "r²SCAN+U single point with band energies, 4 runs (spin-polarised, cell with vacuum): from 10 min (78 atoms, 12 k-points, bands at 14 k-points) to 73 min (130 atoms, 12 k-points, bands at 17 k-points) on 32 vCPUs, summing to 1.9 h.", "r²SCAN+U single point with band energies (26 atoms, 3×3×3 k-mesh, bands at 1 k-point, spin-polarised): 39 s on 4 vCPUs (AMD EPYC).", "HSE06 single point with band energies (26 atoms, 3×3×3 k-mesh, bands at 4 k-points, spin-polarised): 6.5 min on 16 vCPUs (Intel Xeon).", "HSE06 single point (78 atoms, 6 k-points, spin-polarised, cell with vacuum): 2.3 h on 32 vCPUs (AMD EPYC).", "HSE06 single point (52 atoms, 9 k-points, spin-polarised, cell with vacuum): 3.4 h on 16 vCPUs (AMD EPYC).", "r²SCAN+U single point, with its SCF unconverged, 3 runs (spin-polarised, cell with vacuum): from 15 min (52 atoms, 16 k-points) to 31 min (78 atoms, 9 k-points) on 16 vCPUs (AMD EPYC), summing to 74 min.", "r²SCAN+U relaxation in a fixed cell, with its SCF unconverged, 3 runs (spin-polarised, cell with vacuum): from 6.3 min (52 atoms, 9 k-points) to 47 min (78 atoms, 16 k-points) on 16 vCPUs (AMD EPYC), summing to 65 min.", "r²SCAN+U relaxation in a fixed cell, with its SCF unconverged (78 atoms, 16 k-points, spin-polarised, cell with vacuum, 4 steps): 2.5 h on 32 vCPUs (AMD EPYC).", "r²SCAN+U relaxation in a fixed cell, out of memory (78 atoms, 16 k-points, spin-polarised, cell with vacuum): 13 s on 32 vCPUs (AMD EPYC).", "HSE06 single point, unfinished, 2 runs (52 atoms, 6 k-points, spin-polarised, cell with vacuum): 8.3 h each on 16 vCPUs (AMD EPYC).", "Together these used 877 vCPU-hours.", "These runs were for 5 cuts of its faces together."]}}